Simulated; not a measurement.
{"formula": "K2AgSb3O9", "space_group": "Pn-3", "property": "point defect", "of": {"defect": "Sb on Ag's site"}, "method": {"name": "r²SCAN supercell at one k-point, searched from several starting structures in PBEsol, corrected for its size, and set against HSE06's band edges", "program": "VASP 6.6.1, with our DFT code for the band edges and the permittivity, and pydefect 0.10.1 for the correction"}, "notes": ["The remaining notes are on the crystal's structure and ground state.", "r²SCAN puts Cu's and Ag's filled d levels too high, so such a compound's gap is typically 0.8 to 1.5 eV too narrow, and can close.", "With spin–orbit coupling a gap in r²SCAN is usually too narrow, so it needn't be nearer the real one than the gap without."], "caution": "Some of these results are doubtful; see the notes after them.", "values": {"host_band_gap_eV": 2.92, "stable_charges": [2, 1, 0], "further_charges_may_be_stable": true, "transition_levels": [{"charges": "+2/+1", "above_valence_band_eV": 1.47, "below_conduction_band_eV": 1.45}, {"charges": "+1/0", "above_valence_band_eV": null, "below_conduction_band_eV": null}], "formation_energy_with_fermi_level_at_valence_band_top_eV": {"+2": -1.11, "+1": 0.36, "0": null}, "formation_energy_with_fermi_level_in_mid_gap_eV": 1.81, "growth_for_these_energies": {"favours_the_defect": "most", "chemical_potentials_from_elements_at_0_K_eV": {"Sb": -2.38, "Ag": 0.0}, "in_equilibrium_with": ["elemental Ag", "solid KSbO₃ from the Materials Project", "solid KSb₅O₁₃ from the Materials Project"]}, "opposite_growth": {"chemical_potentials_from_elements_at_0_K_eV": {"Sb": -2.51, "Ag": 0.0}, "in_equilibrium_with": ["elemental Ag", "O₂ gas at 1000 K and 1 bar", "solid KSbO₃ from the Materials Project"], "adds_to_formation_energy_eV": 0.14}, "unpaired_electrons": {"+2": 0, "+1": 1}, "capture_of_a_carrier": {"charge_before": 1, "captures": "hole", "zero_phonon_line_eV": 1.47, "relaxation_energy_eV": 0.86, "mean_phonon_energy_meV": 49, "huang_rhys_factor": 17.5, "classical_barrier_to_nonradiative_capture_eV": 0.11, "emission_peak_if_radiative_eV": 0.61, "emission_width_at_300_K_eV": 0.56}}, "structure": {"origin_choice": 2, "cell": {"a": 9.528}, "sites": [["K", "8e", 0.3976, 0.3976, 0.3976], ["Ag", "4b", 0, 0, 0], ["Sb", "12g", 0.0912, 0.75, 0.25], ["O", "12f", 0.612, 0.25, 0.25], ["O", "24h", 0.0393, 0.0897, 0.7506]], "relaxed_in": "r²SCAN", "starting_structure": "a guess, made by putting other elements into another crystal's structure, and relaxing or resizing it with learned potentials"}, "ground_state": {"method": "r²SCAN", "program": "our DFT code", "energy_above_hull_meV_per_atom": 0, "magnetic_order": "none"}, "notes_on_the_results": {"notes": ["Charges from +4 to 0 were calculated, in a supercell of 60 atoms whose images lie 9.5 Å apart. There, at one mean-value k-point, away from Γ, VASP relaxed 17 defect structures with PBEsol, and then, with r²SCAN, the best at each charge that the defect held. A relaxation stops, often at its first step in the second functional, once it is predicted to gain under 4 meV more in the first or 8 meV in the second, and that gain is counted. One that runs out of steps may have up to 50 meV left. The size correction (after Kumagai and Oba) uses a static permittivity of 9.4.", "Aligned by the mean electrostatic potential, HSE06's valence-band top lies 0.93 eV below r²SCAN's, and its conduction-band bottom 0.31 eV above r²SCAN's, whose gap is 1.67 eV with the supercell's settings. These values leave out spin–orbit coupling, which narrows the ground state's gap by 0.10 eV. Unless it is said below, a deep level stays put while those edges move, so its depth changes by that edge's shift.", "The level (+1/0) isn't given: a further electron may well be held like the one before it, but this method can't show how deeply. It isn't known whether the defect can turn negative.", "At a charge of +2, it has 6 O at 2.34 to 2.45 Å, where Ag had 6 O at 2.55 Å, and lies 0.3 Å off the site. At a charge of +1, with one unpaired electron and 69% of the atoms' spin on one Sb, it has 6 O at 2.46 to 2.50 Å, where Ag had 6 O at 2.55 Å.", "At a charge of +1 the defect can capture a hole from the valence-band top, which frees 1.47 eV. The atoms then move, by 4.3 amu^½ Å in mass-weighted distance, and give 0.86 eV to phonons, so the emission peaks at 0.61 eV. Of that relaxation, 0.38 eV is the correction for the cell's size, mostly for the ions' polarisation beyond it. The motion and its forces are only those within the cell. By the forces that set off that motion, the phonons' mean energy is 49 meV, and so the Huang–Rhys factor is 18. That makes the band 0.48 eV wide at half its height in the cold, and 0.56 eV at 300 K. The two states' parabolas cross 0.11 eV up, which is the classical barrier to capture without light. Any error in HSE06's gap passes into these energies. Stiff modes rule the phonons' mean energy, so the Huang–Rhys factor is a lower bound. The hole is taken from its band's edge, though by this method it first traps itself in this crystal, by 0.88 eV, which would lower the zero-phonon line by as much. In our tests in GaN, this method's emission peaks were 0.15 to 0.9 eV too low.", "These further numbers aren't settled. By r²SCAN's own states, at +2, +1 and 0, (+1/0) lies 0.14 eV inside the conduction band.", "These numbers aren't settled, and are only for information. With the Fermi level at the valence-band top, the formation energy came out at 3.22 eV or less at a charge of 0. A bound isn't a run's energy, but that of the next charge with a weakly bound carrier added.", "O₂ is taken as no richer than at 1000 K and 1 bar, and all else is at 0 K. With the Fermi level less than 0.56 eV above the valence-band top its energy is below zero, so it would form until it had pushed the Fermi level back.", "Only the nearest neighbours are listed, so longer bonds may be left out. HSE06 often makes so wide a gap too narrow, by a few tenths of an eV or, in the widest, by over 2 eV, so levels may lie further from one edge or both than is given, and one just inside the true gap may be missed. The edges' error also passes into the formation energies of charged states, and of those with a shallow or localised carrier.", "The remaining notes are on the crystal's structure and ground state.", "The ground state's band edges weren't searched for again with spin–orbit coupling, so its gap with that may be too wide."], "on_the_method": {"known_error": "This sort of defect wasn't checked systematically, but donors' levels deeper than 0.1 eV were 0.4 eV from measured ones on average, and anion vacancies' 0.6 eV; formation energies were 0.5 eV off for Schottky and Frenkel pairs, nearly all in halides, and a like calculation of neutral oxygen vacancies was 0.8 eV off."}}, "run_times": {"this_property": ["Our DFT code, r²SCAN single point (60 atoms, 3×3×3 k-mesh): 11 s on 16 vCPUs (Intel Xeon).", "Our DFT code, HSE06 single point (60 atoms, 2×2×2 k-mesh): 3.0 min on 32 vCPUs (Intel Xeon).", "Our DFT code, r²SCAN single point with band energies (60 atoms, 3×3×3 k-mesh, bands at 4 k-points): 13 s on 16 vCPUs (Intel Xeon).", "Our DFT code, r²SCAN DFPT Γ-point phonons, permittivity and Born charges with their ground state (60 atoms, 3×3×3 k-mesh, further k-points of its own for the field's response): 6.6 min on 16 vCPUs (Intel Xeon).", "pydefect, finite-size charge corrections, 16 runs: 2 s each on 4 vCPUs (Intel Xeon), summing to 32 s.", "Its runs, timed or not, include those on the perfect crystal, and any on an element, but not those behind its hull of competing phases."]}}